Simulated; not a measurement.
{"formula": "Sr2NdTaO6", "space_group": "P2_1/c", "property": "point defect", "of": {"defect": "Zr on Nd's site"}, "method": {"name": "r²SCAN supercell at one k-point, searched from several starting structures in PBEsol, corrected for its size, and set against HSE06's band edges", "program": "VASP 6.6.1, with our DFT code for the band edges and the permittivity, and pydefect 0.10.1 for the correction"}, "notes": ["Charges from +1 to −3 were calculated, in a supercell of 80 atoms whose images lie 11.7 Å apart. There, at one mean-value k-point, away from Γ, VASP relaxed 18 defect structures with PBEsol, and then, with r²SCAN, the best at each charge that the defect held. A relaxation stops, often at its first step in the second functional, once it is predicted to gain under 4 meV more in the first or 8 meV in the second, and that gain is counted. One that runs out of steps may have up to 50 meV left. The size correction (after Kumagai and Oba) uses a static permittivity of 27 to 36 by axis.", "Where Zr has a partly filled d or f shell, its levels are less sure, since r²SCAN misplaces such a shell.", "The remaining notes are on the crystal's structure and ground state.", "Nd is calculated as trivalent, with its 4f electrons held in the core, so their moment and levels are left out. Its PAW file is pslibrary's, regenerated with an added f projector that was set by agreement with VASP.", "The gap in r²SCAN is usually too narrow, but the 4f levels that are left out, above all Pr's and Tb's, can really lie inside a wide gap, and make the real one narrower still.", "The ground state's values with spin–orbit coupling are our DFT code's without it, plus the changes that VASP finds in r²SCAN, since our DFT code can't add it with our PAW files that hold 4f electrons in the core."], "caution": "Some of these results are doubtful; see the notes after them.", "structure": {"cell": {"a": 5.871, "b": 6.015, "c": 10.203, "beta": 124.82}, "sites": [["Sr", "4e", 0.2604, 0.0443, 0.7487], ["Nd", "2a", 0, 0, 0], ["Ta", "2d", 0.5, 0, 0.5], ["O", "4e", 0.1772, 0.0352, 0.2722], ["O", "4e", 0.2735, 0.6863, 0.0469], ["O", "4e", 0.3732, 0.2729, 0.555]], "relaxed_in": "r²SCAN", "starting_structure": "a measured one from the Crystallography Open Database"}, "values": {"host_band_gap_eV": 5.27, "stable_charges": [1, 0], "further_charges_may_be_stable": true, "transition_levels": [{"charges": "+1/0", "above_valence_band_eV": null, "below_conduction_band_eV": null}], "formation_energy_with_fermi_level_at_valence_band_top_eV": {"+1": -3.83, "0": null, "-1": 6.37, "-2": 12.29}, "formation_energy_with_fermi_level_in_mid_gap_eV": -1.19, "growth_for_these_energies": {"favours_the_defect": "most", "chemical_potentials_from_elements_at_0_K_eV": {"Zr": -1.98, "Nd": -1.73}, "in_equilibrium_with": ["elemental Ta", "solid Sr₅Ta₄O₁₅ from the Materials Project", "solid SrZrO₃ from the Materials Project"]}, "unpaired_electrons_outside_4f_shells": {"+1": 0, "0": 1}}, "ground_state": {"method": "r²SCAN", "program": "our DFT code", "energy_above_hull_meV_per_atom": 0, "magnetic_order_without_4f_moments": "none"}, "notes_on_the_results": {"notes": ["Aligned by the mean electrostatic potential, HSE06's valence-band top lies 0.75 eV below r²SCAN's, and its conduction-band bottom 0.28 eV above r²SCAN's, whose gap is 4.25 eV with the supercell's settings. These values leave out spin–orbit coupling, which narrows the ground state's gap by 0.06 eV. The 4f electrons of Nd are held in the core, so any band edge, level or trapping that they would bring is left out. Unless it is said below, a deep level stays put while those edges move, so its depth changes by that edge's shift.", "It isn't known whether the defect can turn negative.", "At a charge of +1, it has 6 O at 2.13 to 2.16 Å, where Nd had 6 O at 2.35 Å. At a charge of 0 the defect has the localised electron. 31% of its orbital is on one Zr, with 47% in all on four Ta nearby. The Zr's 6 bonds to O, of 2.13 to 2.16 Å, lengthen by between 0.00 and 0.04 Å. Farther out, one O at 4.24 Å moves most, by 0.08 Å.", "The following capture's numbers are only for information, and aren't settled, since the energy of one of its two charges isn't. At a charge of 0 the defect can capture a hole from the valence-band top, which frees 4.88 eV. The atoms then move, by 1.6 amu^½ Å in mass-weighted distance, and give 0.52 eV to phonons, so the emission peaks at 4.37 eV. Of that relaxation, 0.35 eV is the correction for the cell's size, mostly for the ions' polarisation beyond it. The motion and its forces are only those within the cell. By the forces that set off that motion, the phonons' mean energy is 68 meV, and so the Huang–Rhys factor is 7.6. That makes the band 0.44 eV wide at half its height in the cold, and 0.47 eV at 300 K. The two states' parabolas cross 9.2 eV up, which is the classical barrier to capture without light. Any error in HSE06's gap passes into these energies.", "At a charge of 0 the electron is loosely trapped. In our tests such ones came out up to 1.1 eV deeper than in HSE06, so that charge's energy and levels aren't settled.", "These numbers aren't settled, and are only for information. With the Fermi level at the valence-band top, the formation energy came out at 1.06 eV at a charge of 0. A localised carrier's energy is from an orbital of the distorted cell without it, and moves with its band edge from r²SCAN to HSE06. Counted from the valence-band top, the runs put the level (+1/0) at 4.88 eV.", "With the Fermi level at the valence-band top, the formation energy is 18.35 eV at a charge of −3. By these runs that charge is never stable, and in a larger cell the defect may not keep it.", "O₂ is taken as no richer than at 1000 K and 1 bar, and all else is at 0 K. With the Fermi level less than 3.83 eV above the valence-band top its energy is below zero, so it would form until it had pushed the Fermi level back.", "At a charge of −2, where it isn't stable, the last carriers may be the band's own, which only so small a cell holds near the defect. Only the nearest neighbours are listed, so longer bonds may be left out. In such a compound of Ta, HSE06's gap may be too wide as well as too narrow, and the levels' depths err with it. The edges' error also passes into the formation energies of charged states, and of those with a shallow or localised carrier."], "on_the_method": {"known_error": "Twenty donors' levels were 0.15 eV from measured ones on average, but the seven deeper than 0.1 eV were 0.4 off and the worst 1.4; formation energies were 0.5 eV off for Schottky and Frenkel pairs, nearly all in halides, and a like calculation of neutral oxygen vacancies was 0.8 eV off."}}, "run_times": {"this_property": ["Our DFT code, r²SCAN single point (20 atoms, 36 k-points): 9 s on 4 vCPUs (Intel Xeon 6975P-C).", "Our DFT code, HSE06 single point with band energies (20 atoms, 24 k-points, bands at 4 k-points): 97 s on 16 vCPUs (AMD EPYC).", "Our DFT code, r²SCAN single point with band energies (20 atoms, 64 k-points, bands at 4 k-points): 29 s on 4 vCPUs (AMD EPYC).", "Our DFT code, r²SCAN DFPT Γ-point phonons, permittivity and Born charges with their ground state (20 atoms, 36 k-points, 144-point k-mesh for the field's response in a reduced basis): 9.6 min on 16 vCPUs (AMD EPYC).", "pydefect, finite-size charge corrections, 29 runs: 2 to 4 s each on 4 vCPUs, summing to 68 s.", "Its runs, timed or not, include those on the perfect crystal, and any on an element, but not those behind its hull of competing phases."]}}